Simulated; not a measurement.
{"formula": "Cs4Ag2BiSb", "space_group": "Amm2", "property": "refractive index and optical absorption", "method": {"name": "r²SCAN+rVV10 by independent particles, moved to HSE06's gap, without excitons, local fields, phonons or spin–orbit coupling", "program": "dft", "known_error": "In our tests on 54 crystals with direct gaps over 1.2 eV, it missed the refractive index measured below the gap by 3% on average, while Abbe numbers were about a quarter too high, and absorption near the edge was often only half the measured."}, "notes": ["If p, d or f levels of Bi and Sb form a band edge, spin–orbit coupling mixes them, which can brighten a weak or forbidden transition, though not one that parity forbids, and can shrink the spread between polarisations.", "The onsets share the error of HSE06's gap. In our tests on 56 compounds of Tl, Pb or Bi, HSE06 without spin–orbit coupling missed the measured gap by 0.5 eV on average, and was usually too wide.", "The remaining notes are on the crystal's structure and ground state.", "The gap in r²SCAN+rVV10 is typically 20 to 30% too narrow, by our tests.", "With spin–orbit coupling a gap in r²SCAN+rVV10 is usually too narrow, so it needn't be nearer the real one than the gap without."], "caution": "Some of these results are doubtful; see the notes after them.", "structure": {"cell": {"a": 6.797, "b": 11.607, "c": 8.452}, "sites": [["Cs", "4d", 0, 0.1669, 0], ["Cs", "4e", 0.5, 0.1709, 0.3153], ["Ag", "4c", 0.2621, 0, 0.663], ["Bi", "2a", 0, 0, 0.4128], ["Sb", "2b", 0.5, 0, 0.9169]], "relaxed_in": "r²SCAN+rVV10", "starting_structure": "a calculated one from the Open Quantum Materials Database"}, "values": {"refractive_index_at_long_wavelengths": 2.67, "electronic_permittivity": 7.14, "refractive_index_at_589_nm": 3.81, "refractive_index_at_589_nm_by_polarisation": {"along a": 4.05, "along b": 2.9, "along c": 4.34}, "birefringence_at_long_wavelengths": 0.411, "birefringence_at_589_nm": 1.438, "abbe_number": null, "onset_of_direct_absorption_at_1_per_μm_eV": 1.88, "onset_above_band_gap_eV": 0.2, "onset_of_direct_absorption_at_10_per_μm_eV": 2.13, "direct_absorption_at_589_nm_per_μm": 6.2, "efficiency_of_an_ideal_solar_cell_0.5_μm_thick_by_direct_absorption_percent": 24.1}, "ground_state": {"method": "r²SCAN+rVV10", "program": "dft", "energy_above_hull_meV_per_atom": 0, "magnetic_order": "none"}, "notes_on_the_results": {"notes": ["Every transition is moved up by 0.26 eV, which makes the least direct gap 1.68 eV, as in HSE06. That is also its band gap.", "The transition across r²SCAN+rVV10's least direct gap, at Γ, is weak: its Kane energy 2|p|²/m is 0.48 eV, as a mean over polarisations (0.00 along a, 1.4 along b and 0.00 along c). That is summed over the 2 transitions within about 0.03 eV of the lowest. The first transition at that point whose mean Kane energy is 1 eV or more lies 0.71 eV higher.", "Some polarisation reaches 1 per μm at 1.72 eV, and at 2.08 eV all of them do, a spread of 0.37 eV. By axis, it is first reached at 2.08 eV along a, 1.72 eV along b and 1.89 eV along c.", "Up to 9 eV, the mean ε₂, smoothed by 0.1 eV, has peaks of 13 at 2.9 eV and 8.0 at 4.3 eV.", "Light of 589 nm lies above the direct gap, so the index there is the real part of a complex one, which we haven't tested and which can change fast with the wavelength. The mean index rises by 0.4233 from 656 to 486 nm, for an Abbe number of 6.7, which doesn't count, since the crystal absorbs at or near those wavelengths.", "Sunlight (AM1.5G) offers 23.1 mA/cm² above the band gap of 1.68 eV, of which a film 500 nm thick on a mirror, with no reflection at its front, absorbs 19.0. With only the radiative loss of a perfect absorber with that gap, a film's efficiency would be 24.1%.", "Spin–orbit coupling, which is left out, narrows the least direct gap by 0.10 eV, and may move the onsets by as much."]}, "run_times": {"this_property": ["HSE06 single point with band energies (8 atoms, 60 k-points, bands at 6 k-points): 22 s on 16 vCPUs (AMD EPYC).", "r²SCAN+rVV10 single point with independent-particle optics (8 atoms, 60 k-points, 108 bands, k·p interpolation between the k-points): 2.4 min on 4 vCPUs (Intel Xeon).", "r²SCAN+rVV10 single point with independent-particle optics (8 atoms, 60 k-points, 1 k-point for the optics, 15 empty bands): 81 s on 4 vCPUs (Intel Xeon).", "Together these used 21 vCPU-minutes."]}}